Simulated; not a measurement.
{"formula": "LuNbO4", "space_group": "P2/c", "property": "point defect", "of": {"defect": "interstitial Nb"}, "method": {"name": "r²SCAN supercell at one k-point, searched from several starting structures in PBEsol, relaxed in VASP, given its energies by single points in our DFT code, corrected for its size, and set against HSE06's band edges", "program": "VASP 6.6.1 for the supercells' structures, with our DFT code for their energies, our DFT code for the band edges and the permittivity, and pydefect 0.10.1 for the correction", "known_error": "This sort of defect wasn't checked systematically, but donors' levels deeper than 0.1 eV were 0.4 eV from measured ones on average, and anion vacancies' 0.6 eV; formation energies were 0.5 eV off for Schottky and Frenkel pairs, nearly all in halides, and a like calculation of neutral oxygen vacancies was 0.8 eV off. All those tests but the oxygen vacancies' had VASP's energies for the supercells, and not our DFT code's. The cells weren't relaxed again in our DFT code, which would usually change the energies only slightly. A capture's relaxation and emission peak are more sensitive to that."}, "notes": ["Charges from +5 to −1 were calculated, in a supercell of 96 atoms whose images lie 10.7 Å apart. There, at one mean-value k-point, away from Γ, VASP relaxed 19 defect structures with PBEsol, and then, with r²SCAN, the best at each charge that the defect held. A relaxation stops, often at its first step in the second functional, once it is predicted to gain under 4 meV more in the first or 8 meV in the second, and that gain is counted. One that runs out of steps may have up to 50 meV left. The size correction (after Kumagai and Oba) uses a static permittivity of 15 to 23 by axis.", "The remaining notes are on the crystal's structure and ground state.", "In a wide-gap oxide of Ti, V, Nb, Ta, Mo or W, the gap in r²SCAN is typically 0 to 15% below the measured edge of absorption, by our tests."], "caution": "Some of these results are doubtful; see the notes after them.", "structure": {"cell": {"a": 5.051, "b": 5.358, "c": 5.246, "beta": 95.29}, "sites": [["Lu", "2e", 0, 0.2409, 0.25], ["Nb", "2f", 0.5, 0.7088, 0.25], ["O", "4g", 0.2503, 0.0744, 0.5891], ["O", "4g", 0.2605, 0.4403, 0.9799]], "relaxed_in": "r²SCAN", "starting_structure": "a calculated one from the Materials Project"}, "values": {"host_band_gap_eV": 4.97, "stable_charges": [5, 4, 3, 2, 1, 0, -1], "transition_levels": [{"charges": "+5/+4", "above_valence_band_eV": 1.82, "below_conduction_band_eV": 3.15}, {"charges": "+4/+3", "above_valence_band_eV": 2.51, "below_conduction_band_eV": 2.46}, {"charges": "+3/+2", "above_valence_band_eV": 3.15, "below_conduction_band_eV": 1.82}, {"charges": "+2/+1", "above_valence_band_eV": 3.2, "below_conduction_band_eV": 1.77}, {"charges": "+1/0", "above_valence_band_eV": 3.83, "below_conduction_band_eV": 1.14}, {"charges": "0/-1", "above_valence_band_eV": 4.21, "below_conduction_band_eV": 0.76}], "formation_energy_with_fermi_level_at_valence_band_top_eV": {"+5": -11.27, "+4": -9.45, "+3": -6.94, "+2": -3.79, "+1": -0.6, "0": 3.23, "-1": 7.45}, "formation_energy_with_fermi_level_in_mid_gap_eV": 0.49, "growth_for_these_energies": {"favours_the_defect": "most", "chemical_potentials_from_elements_at_0_K_eV": {"Nb": -0.15}, "in_equilibrium_with": ["solid Lu₂O₃ from the Materials Project", "solid NbO from the Materials Project"]}, "opposite_growth": {"chemical_potentials_from_elements_at_0_K_eV": {"Nb": -8.12}, "in_equilibrium_with": ["O₂ gas at 1000 K and 1 bar", "solid Lu₂O₃ from the Materials Project"], "adds_to_formation_energy_eV": 7.98}, "unpaired_electrons": {"+5": 0, "+4": 1, "+3": 0, "+2": 1, "+1": 0, "0": 1, "-1": 0}, "capture_of_a_carrier": {"charge_before": 3, "captures": "hole", "zero_phonon_line_eV": 2.51, "relaxation_energy_eV": 0.82, "mean_phonon_energy_meV": 52, "huang_rhys_factor": 15.6, "classical_barrier_to_nonradiative_capture_eV": 0.87, "emission_peak_if_radiative_eV": 1.69, "emission_width_at_300_K_eV": 0.56}}, "ground_state": {"method": "r²SCAN", "program": "our DFT code", "energy_above_hull_meV_per_atom": 0, "magnetic_order": "none"}, "notes_on_the_results": {"notes": ["Aligned by the mean electrostatic potential, HSE06's valence-band top lies 0.74 eV below r²SCAN's, and its conduction-band bottom 0.44 eV above r²SCAN's, whose gap is 3.80 eV with the supercell's settings. Unless it is said below, a deep level stays put while those edges move, so its depth changes by that edge's shift.", "The formation energies and levels are from single points in our DFT code with r²SCAN, at the same k-point, on the structures that VASP relaxed: the perfect cell's and the defect's at charges of +5, +4, +3, +2, +1, 0 and −1. The elements' energies are our DFT code's too, as the chemical potentials are. The structures, the spins, the orbitals that decide which states count and the relaxation that follows a capture are VASP's. So are r²SCAN's own gap and band edges above, and the energy by which the perfect crystal traps a carrier, which therefore compares only roughly with the energies here.", "At a charge of +3, it has 8 O at 2.14 to 2.24 Å. At a charge of +2, with one unpaired electron and 73% of the atoms' spin on two Nb, it has 8 O at 2.15 to 2.33 Å. At a charge of +4, with one unpaired electron and 71% of the atoms' spin on one Nb, it has 8 O at 2.13 to 2.18 Å. At a charge of +1, it has 8 O at 2.21 to 2.35 Å. At a charge of +5, it has 8 O at 2.07 to 2.15 Å.", "From its element at 0 K, whatever else that would form, it costs 0.15 eV less.", "At a charge of +3 the defect can capture a hole from the valence-band top, which frees 2.51 eV. The atoms then move, by 4.1 amu^½ Å in mass-weighted distance, and give 0.82 eV to phonons, so the emission peaks at 1.69 eV. Of that relaxation, 0.28 eV is the correction for the cell's size, mostly for the ions' polarisation beyond it. The motion and its forces are only those within the cell. By the forces that set off that motion, the phonons' mean energy is 52 meV, and so the Huang–Rhys factor is 16. That makes the band 0.49 eV wide at half its height in the cold, and 0.56 eV at 300 K. The two states' parabolas cross 0.87 eV up, which is the classical barrier to capture without light. Any error in HSE06's gap passes into these energies. Stiff modes rule the phonons' mean energy, so the Huang–Rhys factor is a lower bound. This isn't the light of a transition within Nb's own d or f shells, which wasn't calculated. The hole is taken from its band's edge, though by this method it first traps itself in this crystal, by 0.40 eV, which would lower the zero-phonon line by as much. In our tests in GaN, this method's emission peaks were 0.15 to 0.9 eV too low.", "Where Nb has a partly filled d or f shell, its levels are less sure, since r²SCAN misplaces such a shell. At a charge of +5 the correction for the cell's size is 3.1 eV. It takes the charge as a point, and hasn't been tested here at so high a charge, so what rests on that state is less sure than usual.", "O₂ is taken as no richer than at 1000 K and 1 bar, and all else is at 0 K. With the Fermi level less than 2.36 eV above the valence-band top its energy is below zero, so it would form until it had pushed the Fermi level back.", "The size correction reaches 3.1 eV, so the energy at a charge of +5 and +4 is less sure. The charge +2 is stable by only 0.02 eV, which is within this method's error, so it may not be stable at all. Its structure at a charge of 0 and −1 isn't described here, and may differ by bonds that are broken or made. Each charge's spin was chosen at a k-point that splits degenerate levels, and in PBEsol unless another came close there, so a higher one may be the true one. Only its likeliest places were calculated, so a lower one may have been missed. Only the nearest neighbours are listed, so longer bonds may be left out. In such a compound of Nb, HSE06's gap may be too wide as well as too narrow, and the levels' depths err with it. The edges' error also passes into the formation energies of charged states, and of those with a shallow or localised carrier.", "Another form of this crystal is 5 meV per atom lower, so this one may be unstable to a distortion that this supercell can't hold."]}, "run_times": {"this_property": ["Our DFT code, r²SCAN single point (12 atoms, 72 k-points): 8 s on 4 vCPUs (Intel Xeon).", "Our DFT code, HSE06 single point with band energies (12 atoms, 40 k-points, bands at 3 k-points): 52 s on 16 vCPUs (AMD EPYC).", "Our DFT code, r²SCAN single point with band energies (12 atoms, 160 k-points, bands at 4 k-points): 13 s on 4 vCPUs (Intel Xeon).", "Our DFT code, r²SCAN DFPT Γ-point phonons, permittivity and Born charges with their ground state (12 atoms, 72 k-points, further k-points of its own for the field's response): 25 s on 16 vCPUs (AMD EPYC).", "pydefect, finite-size charge corrections, 27 runs: 2 to 3 s each on 4 vCPUs, summing to 64 s.", "Our DFT code, r²SCAN single point, 8 runs (1 k-point): from 49 s (96 atoms) to 3.2 min (97 atoms, spin-polarised) on 4 vCPUs (Intel Xeon), summing to 18 min.", "Its runs, timed or not, include those on the perfect crystal, and any on an element, but not those behind its hull of competing phases."]}}